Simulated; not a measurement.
{"formula": "SrLa2Se4", "space_group": "I-42d", "property": "Seebeck coefficient against doping and temperature", "of": {"carriers": "holes"}, "method": {"name": "Boltzmann equation at a constant relaxation time, on HSE06's bands with spin–orbit coupling, as our own script fitted them to its levels and r²SCAN's", "program": "The DFT code and BoltzTraP2 26.3.1", "known_error": "In our only tests with gaps over 1 eV in r²SCAN, on three oxides and TiCoSb, whose gaps reach 2.2 eV, it fell short of all 14 measured coefficients, typically by a third."}, "notes": ["BoltzTraP2 interpolated the bands from 112 k-points that symmetry leaves distinct, and misses further points near the edges by about 1 meV.", "Each mass is that of one parabolic band with as many holes and the same conductivity or Seebeck coefficient.", "The values without an axis are for grains of all orientations side by side.", "While one sign of carrier conducts, the coefficient depends on how the relaxation time changes with energy, and not on its length. The second set of values has scattering in proportion to the density of states, which in doped crystals missed measurements by more, nearly always falling short, and sometimes had the wrong sign.", "Doping only moves the Fermi level in the static crystal's bands, which is crude at 10²¹ per cm³. Phonon drag and polarons are left out, and whether the crystal can be so doped or so heated isn't calculated.", "The remaining notes are on the crystal's structure and ground state.", "The gap in r²SCAN+rVV10 is typically 20 to 30% too narrow, by our tests."], "caution": "The crystal's structure or ground state is in some doubt; see the notes after the results.", "structure": {"cell": {"a": 9.128, "c": 9.099}, "sites": [["Sr", "4a", 0, 0, 0], ["La", "8d", 0.3712, 0.25, 0.125], ["Se", "16e", 0.0751, 0.1743, 0.3056]], "relaxed_in": "r²SCAN+rVV10", "starting_structure": "a calculated one from the Materials Project"}, "values": {"net_doping_per_cm3": [1e+18, 1e+19, 1e+20, 1e+21], "seebeck_coefficient_microvolt_per_K": {"300 K": [488, 295, 139, 64], "600 K": [626, 429, 246, 108], "900 K": [701, 503, 310, 141]}, "seebeck_coefficient_with_scattering_by_density_of_states_microvolt_per_K": {"300 K": [413, 220, 61, 6], "600 K": [523, 326, 143, 31], "900 K": [596, 399, 208, 61]}, "seebeck_coefficient_by_axis_microvolt_per_K": {"a": {"300 K": [485, 292, 136, 63], "600 K": [621, 425, 242, 106], "900 K": [696, 498, 306, 137]}, "c": {"300 K": [540, 346, 178, 71], "600 K": [671, 474, 283, 125], "900 K": [741, 543, 348, 172]}}, "conductivity_over_relaxation_time_1e18_per_ohm_m_s": {"300 K": [0.039, 0.38, 3.2, 23], "600 K": [0.029, 0.29, 2.7, 20], "900 K": [0.023, 0.23, 2.2, 18]}, "conductivity_over_relaxation_time_by_axis_1e18_per_ohm_m_s": {"a": {"300 K": [0.056, 0.54, 4.5, 30], "600 K": [0.04, 0.4, 3.7, 27], "900 K": [0.031, 0.31, 3.0, 24]}, "c": {"300 K": [0.0066, 0.067, 0.73, 7.8], "600 K": [0.0073, 0.073, 0.74, 7.1], "900 K": [0.007, 0.07, 0.7, 6.5]}}, "fermi_level_below_the_valence_band_top_eV": {"300 K": [-0.08, -0.02, 0.06, 0.22], "600 K": [-0.24, -0.12, 0.01, 0.19], "900 K": [-0.43, -0.25, -0.06, 0.16]}, "conductivity_mass_in_electron_masses": {"300 K": [0.71, 0.73, 0.87, 1.2], "600 K": [0.97, 0.98, 1.0, 1.4], "900 K": [1.2, 1.2, 1.3, 1.6]}, "seebeck_mass_in_electron_masses": {"300 K": [0.96, 0.98, 1.2, 2.2], "600 K": [1.4, 1.4, 1.5, 2.0], "900 K": [1.7, 1.7, 1.7, 1.9]}, "highest_power_factor_over_relaxation_time_1e10_W_per_m_K2_s": {"300 K": 9.3, "600 K": 25, "900 K": 36}, "doping_at_that_power_factor_per_cm3": {"300 K": 9e+20, "600 K": 7e+20, "900 K": 8e+20}, "seebeck_coefficient_at_that_power_factor_microvolt_per_K": {"300 K": 68, "600 K": 129, "900 K": 159}, "with_a_coefficient_of_at_least_100_microvolt_per_K": {"highest_power_factor_over_relaxation_time_1e10_W_per_m_K2_s": {"300 K": 7.8}, "doping_at_that_power_factor_per_cm3": {"300 K": 3e+20}, "seebeck_coefficient_at_that_power_factor_microvolt_per_K": {"300 K": 101}}, "gap_of_these_bands_eV": 2.48}, "ground_state": {"method": "r²SCAN+rVV10", "program": "dft", "energy_above_hull_meV_per_atom": 0, "magnetic_order": "none"}, "notes_on_the_results": {"notes": ["The bands are r²SCAN's, corrected by a fit to HSE06's own levels at 47 k-points. Near the edges the fit misses a point that is left out of it by about 9 meV, on average.", "The bands have a gap of 2.48 eV, against a gap of 2.13 eV in r²SCAN with spin–orbit coupling. HSE06 places f bands only roughly, so these results would be unreliable if the narrow f bands of La lay near a band edge, which this calculation doesn't tell.", "Within 0.3 eV of their top, the valence bands have maxima at Γ (one valley), at Γ (one valley, 0.12 eV lower) and at the zone-boundary point k = (1, 0, 0) (one valley, 0.22 eV lower). Here k is in the reciprocal axes of the conventional cell. Valleys with a barrier of under 15 meV between them count as one.", "The highest power factor is sought among the dopings of 10¹⁷ to 10²¹ per cm³ that give the coefficient the carriers' own sign, and leave the Fermi level within 0.5 eV of the gap. At 300 K its coefficient is under 100 μV/K in size, so the carriers' own conduction of heat would leave a poor thermoelectric.", "The remaining notes are on the crystal's structure and ground state.", "Learned potentials relaxed some other structures of this formula and put them higher, and DFT didn't calculate them, so one may still be lower."]}, "run_times": {"this_property": ["r²SCAN single point, 2 runs (14 atoms): 17 s (3×3×3 k-mesh) and 30 s (5×5×5 k-mesh) on 4 vCPUs (AMD EPYC).", "r²SCAN single point with band energies, 2 runs (14 atoms, 3×3×3 k-mesh): 21 s (bands at 6 k-points) and 52 s (bands at 37 k-points) on 4 vCPUs (AMD EPYC).", "r²SCAN+SOC single point with band energies, 6 runs (14 atoms, 3×3×3 k-mesh): from 14 s (bands at 6 k-points) to 93 s (bands at 42 k-points) on 16 vCPUs, summing to 4.3 min.", "Gaussian-process model of a hybrid's correction to the bands, 4 runs: 2 to 3 s each on 4 vCPUs (AMD EPYC), summing to 9 s.", "HSE06+SOC single point with band energies, 7 runs (14 atoms, 16 k-points, bands at 6 k-points, light settings): 1.8 to 6.6 min each on 32 vCPUs, summing to 33 min.", "BoltzTraP2, band interpolation and Boltzmann transport (14 atoms, 28 bands, 112 irreducible k-points): 8 s on 4 vCPUs (AMD EPYC).", "BoltzTraP2, band interpolation and search for valleys (14 atoms, 28 bands, 112 irreducible k-points): 4 s on 4 vCPUs (AMD EPYC).", "Together these used 19 vCPU-hours."]}}